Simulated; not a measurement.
{"formula": "KAcSeS", "space_group": "R3m", "property": "spin–orbit splittings at the band edges", "method": {"name": "r²SCAN with spin–orbit coupling", "program": "dft", "known_error": "In our tests on 11 semiconductors with no atom heavier than tellurium, r²SCAN's split-off energies were typically 5% under the measured ones (in Carrier and Wei, arXiv:cond-mat/0403409), while its gaps are usually too narrow, and its spin splittings have had only one test against measurement (Sakano et al., arXiv:1205.3005)."}, "notes": ["The bands, and so the gap, were made self-consistent with spin–orbit coupling, with no atom moved.", "Coordinates of k are in the reciprocal axes of the conventional cell.", "The remaining notes are on the crystal's structure and ground state.", "The gap in r²SCAN+rVV10 is typically 20 to 30% too narrow, by our tests.", "With spin–orbit coupling a gap in r²SCAN+rVV10 is usually too narrow, so it needn't be nearer the real one than the gap without."], "values": {"r²SCAN_gap_without_the_coupling_eV": 2.98, "r²SCAN_gap_with_the_coupling_eV": 2.86, "valence_top_at": "Γ", "conduction_bottom_at": "zone-boundary point k = (0, 0.5, 1)", "valence_spin_splitting_meV": 0, "valence_spin_splitting_coefficient_α_eV_Å": "under 0.05", "conduction_spin_splitting_meV": 0, "conduction_spin_splitting_coefficient_α_eV_Å": "under 0.05"}, "structure": {"cell": {"a": 4.48, "c": 22.297}, "sites": [["K", "3a", 0, 0, 0], ["Ac", "3a", 0, 0, 0.4951], ["Se", "3a", 0, 0, 0.2397], ["S", "3a", 0, 0, 0.7595]], "relaxed_in": "r²SCAN+rVV10", "starting_structure": "a calculated one from the Alexandria database"}, "ground_state": {"method": "r²SCAN+rVV10", "program": "dft", "energy_above_hull_meV_per_atom": 3, "magnetic_order": "none"}, "notes_on_the_results": {"notes": ["Without the coupling, the valence edge at Γ has three levels within 182 meV. With it, the second pair of levels there lies 151 meV lower than the first, and the third 430 meV lower. The closest fit to one threefold level has a split-off energy of 320 meV. That doesn't count as a value, since the fit misses one of the levels by 29 meV.", "Without the coupling, the conduction edge isn't a threefold level that lies clear of the other bands, so it gets no split-off energy.", "Spins at the valence edge: the band's two branches lie within 1 meV of each other. Near Γ they have no splitting that is linear in k, or one with a coefficient under 0.05 eV Å.", "Spins at the conduction edge: the band's two branches lie within 1 meV of each other. Near the zone-boundary point k = (0, 0.5, 1) they have no splitting that is linear in k, or one with a coefficient under 0.05 eV Å. The fit gives about 0.024, which is too small to be resolved here."]}, "run_times": {"this_property": ["r²SCAN single point, 2 runs (4 atoms): 6 s (75 k-points) and 19 s (338 k-points) on 4 vCPUs (Intel Xeon).", "r²SCAN single point with band energies, 2 runs (4 atoms, 75 k-points): 9 s (bands at 8 k-points) and 16 s (bands at 69 k-points) on 4 vCPUs (Intel Xeon).", "r²SCAN+SOC single point with band energies (4 atoms, 75 k-points, with a search for the band edges over many further k-points): 51 s on 16 vCPUs (Intel Xeon).", "Together these used 17 vCPU-minutes."]}}